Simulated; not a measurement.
{"formula": "FeAsO4", "space_group": "P2_1/c", "property": "magnetocrystalline anisotropy and orbital moments", "method": {"name": "r²SCAN with spin–orbit coupling, in the projected form, by second variation, without the spins' canting", "program": "dft", "known_error": "On insulators with first-row d³ or high-spin d⁵ ions in our tests, it missed the measured anisotropy by up to 0.35 meV per magnetic atom. On eight of those in the DFT code, second variation missed by up to 0.13 meV, which was half of that crystal's measured value, and gave the wrong sign for one with a tiny anisotropy. r²SCAN has no unique form for spins that can tilt. On 60 random magnets with small cells, in the DFT code but with older PAW data and coarser k-meshes, the spin–orbit part in its multicollinear form, which we trust less, differed from the projected form's by a median of 21%, and had the other sign for 6."}, "notes": ["These values belong to the calculated collinear order, which may well not be the real one, and another order would have others.", "The anisotropy is for 0 K, and includes the dipolar energy. We haven't tested the orbital moments against measurements.", "An element's sites are numbered as they come in the structure.", "The remaining notes are on the crystal's structure and ground state.", "In our tests on oxides, the gap in r²SCAN with a U missed measured ones by 0.5 eV on average, and was about as often too wide as too narrow.", "r²SCAN+U can choose the wrong magnetic order, or give one to a crystal that really has none."], "caution": "Some of these results are doubtful; see the notes after them.", "values": {"anisotropy_constant_MJ_per_m3": 0.033, "anisotropy_energy_meV_per_magnetic_atom": 0.015, "easy_axis": "[1 0 −0.32]", "hard_axis": "[1 0 0.84]", "direction_is_clear_of_the_known_error": false, "orbital_moments_μB": {"spins along [1 0 −0.32]": {"Fe": 0.015}, "spins along b": {"Fe": 0.014}}}, "structure": {"cell": {"a": 5.041, "b": 8.134, "c": 7.989, "beta": 113.26}, "sites": [["Fe", "4e", 0.0897, 0.0399, 0.3252], ["As", "4e", 0.349, 0.7021, 0.5746], ["O", "4e", 0.1336, 0.6257, 0.0243], ["O", "4e", 0.235, 0.5778, 0.3926], ["O", "4e", 0.3081, 0.2365, 0.367], ["O", "4e", 0.3272, 0.604, 0.7529]], "relaxed_in": "r²SCAN+U (U = 2.5 eV on Fe)", "starting_structure": "a measured one from the Crystallography Open Database"}, "ground_state": {"method": "r²SCAN+U", "program": "dft", "energy_above_hull_meV_per_atom": 0, "magnetic_order": "antiferromagnetic"}, "notes_on_the_results": {"notes": ["In the calculated order, spins are opposed in all of the Fe–Fe pairs at 3.32 Å and in all at 4.03 Å. The real crystal's pattern can be another.", "Spin–orbit coupling is added to the collinear state by second variation. In r²SCAN the spin moments within atomic spheres are Fe ±3.80, O2 ±0.12, O3 ±0.14, O4 ±0.11 μB. This calculation leaves out the U, so its moments and gap differ from the ground state's. Without spin–orbit coupling, and on a rough k-mesh, the gap is about 2.2 eV.", "The easiest direction comes out as [1 0 −0.32]. Spins along b cost 0.0154 meV per magnetic atom more, and along [1 0 0.84], the hardest, 0.1403. The barrier between the first two is K = 0.0327 MJ/m³, to within about 0.0009 from the k-points and their smearing. K is less than semilocal functionals usually miss by in an insulator, so which direction is easier isn't settled.", "In meV per magnetic atom, the energy along b less that along [1 0 −0.32] is made of +0.066 from spin–orbit coupling in second variation and −0.051 from the dipolar fields between the atoms (without a sample's shape). Half the change in each element's spin–orbit energy is Fe +0.063, As +0.000, O +0.004. That splits what two elements cause together equally between them, and would add up to the first part if second order were exact.", "Orbital moments are means over a site's atoms, projected on orthogonalised (Löwdin) atomic orbitals, in second variation, and positive where parallel to the atom's spin.", "The dipolar part is summed over the spin density of the run without spin–orbit coupling. It leaves out each atom's field on itself, taking an atom to be all the points that lie nearest to it.", "In its projected form, r²SCAN sees the spin density only along the direction that is being tested, so a tilt of the spins away from that direction has no exchange field. Symmetry lets the spins cant when they lie along some of these directions. The projected form leaves out the energy of that canting, which can exceed the whole anisotropy, and reverse its sign. Second variation in the multicollinear form, which includes canting but can also give an ion a false anisotropy, above all one of spin ½, would make the whole energy along b less that along [1 0 −0.32] +0.077 meV per magnetic atom, in place of +0.015.", "The finest k-mesh has 288 points, with a smearing of 0.05 eV. The directions are compared by their free energies at that smearing. The PAW data and the cutoff, of 594 eV, are the defaults of the DFT code.", "The remaining notes are on the crystal's structure and ground state.", "A non-collinear magnetic order, of which none was calculated, is likely to be lower."]}, "run_times": {"this_property": ["r²SCAN single point (24 atoms, 36 k-points, spin-polarised): 40 s on 4 vCPUs (Intel Xeon).", "NumPy and SciPy, dipolar sum over the spin density: 27 s on 4 vCPUs (Intel Xeon).", "r²SCAN single point with force-theorem magnetic anisotropy, continued from the converged state, 2 runs (24 atoms, 36 k-points, 288-point k-mesh for the non-self-consistent bands, spin-polarised): 8.2 to 9.5 min each on 4 vCPUs (Intel Xeon).", "Together these used 75 vCPU-minutes."]}}